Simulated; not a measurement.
{"material": "amorphous Al₁O₀.₃₃N₀.₇₈ on InGaP₂", "family": "amorphous insulators on silicon, germanium and other cubic channels", "design": {"channel": "InGaP2", "host": "Al", "guest": "Al", "share": 0.2, "nitrogen": 0.7}, "what": "one periodic stack of amorphous Al₁O₀.₃₃N₀.₇₈ and InGaP₂(001), with two interfaces", "formula": "Al84Ga24In24N72O30P40", "method": "A stack is periodic, with two abrupt interfaces on InGaP₂(001), and has no native oxide, interlayer, hydrogen or fixed charge. Both of the channel's faces end in Ga and In. The insulator has just enough extra anions to take the electrons of the faces' cut bonds. The channel is an unstrained, ordered cell of eight atoms, and not a random alloy. The insulator was melted and quenched between the faces by the learned potential PET-MAD, with every mass set to 25 u, under restraints that keep the channel whole, its back bonds free of anions, the anions apart and the film unpolarised. Then r²SCAN relaxed it for up to about eight steps at one k-point, with the channel's inner planes held, and lined up the two sides by the potentials at their atoms. The insulator's edges are medians over 6 cells of the glass alone, which PET-MAD quenched and r²SCAN relaxed. They are from PBE0 with 1/ε∞ of exact exchange, in one snapshot of PET-MAD's zero-point and 300 K vibrations. The channel's edges are HSE06's at r²SCAN's lattice, with the valence edge raised as spin–orbit coupling raises r²SCAN's. The code is our DFT code, but for the channel's lattice and spin–orbit shift and the glass's ε∞, which are VASP's.", "check_against_measurements": {"summary": "This method failed its check, against internal photoemission from one group on 12 channels and photoemission from seven groups on silicon. Between channels, a change in the insulator's conduction edge over the channel's valence edge was 0.68 eV off (root mean square), where 0.5 was allowed and predicting no change gives 0.70. A change of insulator was 0.69 eV off for electrons, against 0.64, and 0.87 for holes, against 0.92. Without silica, both were about twice as far off as predicting no change. Against internal photoemission, the conduction edges of insulators other than silica lay 0.5 eV too low on silicon, on average, and 0.5 eV too high on germanium. Barriers for holes were 0.7 eV too high on average, and Al₂O₃'s and HfO₂'s on silicon 0.9 to 2.3 eV too high. Nine of the alloy channels weren't compared, SiGe among them. The channel's gap, which the barrier for electrons subtracts, is unchecked, as are the density, the permittivity and the bonds.", "properties": {}}, "caveats": ["The potential feels no long-range field, and it sets where the ions near the interface end up, and so the interface's dipole. Melting eight pairs again in r²SCAN moved their mean barriers by up to 0.7 eV, and the standard errors leave that out.", "A stack has a gap if r²SCAN gives it over 0.3 eV at its one k-point. The others are averaged in, and the mean is unsound if they are the majority.", "By our own rule, a cell is partly crystallised if its cations' strongest Bragg peak is over half a perfect crystal's. Glassy ones have 0.15 to 0.4 of it, and some lie between.", "The hybrid's gaps of these glasses can miss those of real films by about 2 eV either way. Silica's is 9.9 eV against a measured 8.9 (Afanas'ev and Stesmans, 2000)."], "this_stack": {"electron_barrier_ev": 1.498, "hole_barrier_ev": 1.123, "r2scan_gap_at_one_k_point_ev": 0.95}, "mean_of_all_stacks": {"electron_barrier_ev": 1.311, "hole_barrier_ev": 1.311, "percent_with_a_gap": 90.0}, "partly_crystallised": false, "strongest_bragg_peak_of_the_cations": 0.16, "mean_atom_of_the_channel_faces": {"bonds_to_insulator_anions": 2.062, "bonds_to_insulator_cations": 0.812, "bonds_along_the_face": 0.0, "share_with_under_four_bonds": 0.062}, "largest_force_left_ev_angstrom": 0.041, "quench_ps": 13.8, "structure_from_learned_potential": {"lattice_angstrom": [[11.355, 0.0, 0.0], [0.0, 11.355, 0.0], [0.0, 0.0, 33.448]], "sites_fractional": [["Ga", 0.9846, 0.9642, 0.4242], ["In", 0.3391, 0.3058, 0.4386], ["Ga", 0.0442, 0.5314, 0.4236], ["In", 0.2794, 0.7992, 0.4331], ["Ga", 0.5054, 0.9954, 0.4115], ["In", 0.7644, 0.2659, 0.4154], ["Ga", 0.5297, 0.5346, 0.4154], ["In", 0.7514, 0.7491, 0.4336], ["P", 0.1431, 0.373, 0.3924], ["P", 0.394, 0.1454, 0.3835], ["P", 0.1283, 0.8784, 0.3825], ["P", 0.3941, 0.6543, 0.3811], ["P", 0.6176, 0.3818, 0.3771], ["P", 0.8959, 0.1222, 0.3811], ["P", 0.6312, 0.8672, 0.3792], ["P", 0.8957, 0.6296, 0.3843], ["Ga", 0.0095, 0.2537, 0.3412], ["In", 0.2564, 0.0111, 0.3405], ["Ga", 0.0071, 0.7528, 0.3402], ["In", 0.2589, 0.5093, 0.3425], ["Ga", 0.5056, 0.255, 0.3368], ["In", 0.7567, 0.0065, 0.338], ["Ga", 0.507, 0.7574, 0.3362], ["In", 0.7619, 0.5094, 0.339], ["P", 0.1144, 0.125, 0.297], ["P", 0.3856, 0.375, 0.297], ["P", 0.1144, 0.625, 0.297], ["P", 0.3856, 0.875, 0.297], ["P", 0.6144, 0.125, 0.297], ["P", 0.8856, 0.375, 0.297], ["P", 0.6144, 0.625, 0.297], ["P", 0.8856, 0.875, 0.297], ["Ga", 0.0, 0.0, 0.2546], ["In", 0.25, 0.25, 0.2546], ["Ga", 0.0, 0.5, 0.2546], ["In", 0.25, 0.75, 0.2546], ["Ga", 0.5, 0.0, 0.2546], ["In", 0.75, 0.25, 0.2546], ["Ga", 0.5, 0.5, 0.2546], ["In", 0.75, 0.75, 0.2546], ["P", 0.1144, 0.375, 0.2122], ["P", 0.3856, 0.125, 0.2122], ["P", 0.1144, 0.875, 0.2122], ["P", 0.3856, 0.625, 0.2122], ["P", 0.6144, 0.375, 0.2122], ["P", 0.8856, 0.125, 0.2122], ["P", 0.6144, 0.875, 0.2122], ["P", 0.8856, 0.625, 0.2122], ["Ga", 0.0, 0.25, 0.1697], ["In", 0.25, 0.0, 0.1697], ["Ga", 0.0, 0.75, 0.1697], ["In", 0.25, 0.5, 0.1697], ["Ga", 0.5, 0.25, 0.1697], ["In", 0.75, 0.0, 0.1697], ["Ga", 0.5, 0.75, 0.1697], ["In", 0.75, 0.5, 0.1697], ["P", 0.1144, 0.125, 0.1273], ["P", 0.3856, 0.375, 0.1273], ["P", 0.1144, 0.625, 0.1273], ["P", 0.3856, 0.875, 0.1273], ["P", 0.6144, 0.125, 0.1273], ["P", 0.8856, 0.375, 0.1273], ["P", 0.6144, 0.625, 0.1273], ["P", 0.8856, 0.875, 0.1273], ["Ga", 0.9983, 0.0015, 0.082], ["In", 0.2509, 0.2468, 0.0856], ["Ga", 0.0038, 0.4972, 0.0845], ["In", 0.2433, 0.758, 0.0838], ["Ga", 0.4955, 0.0042, 0.085], ["In", 0.7571, 0.2441, 0.0824], ["Ga", 0.5032, 0.4994, 0.087], ["In", 0.7543, 0.7504, 0.0829], ["P", 0.1077, 0.3642, 0.0427], ["P", 0.3879, 0.1329, 0.0398], ["P", 0.1314, 0.899, 0.0365], ["P", 0.3781, 0.6146, 0.0464], ["P", 0.6305, 0.3938, 0.0426], ["P", 0.8754, 0.1078, 0.0363], ["P", 0.6183, 0.8887, 0.043], ["P", 0.9012, 0.6302, 0.0374], ["Ga", 0.9878, 0.242, 0.9959], ["In", 0.2278, 0.0728, 0.9862], ["Ga", 0.0247, 0.7623, 0.9984], ["In", 0.2855, 0.4496, 0.0059], ["Ga", 0.522, 0.262, 0.0035], ["In", 0.7119, 0.0101, 0.9836], ["Ga", 0.5067, 0.7421, 0.0145], ["In", 0.784, 0.4863, 0.9942], ["Al", 0.6882, 0.591, 0.6359], ["N", 0.8146, 0.1942, 0.7426], ["N", 0.4152, 0.4776, 0.4557], ["N", 0.8212, 0.1714, 0.5274], ["N", 0.7639, 0.6266, 0.9155], ["N", 0.5099, 0.9997, 0.6185], ["N", 0.7284, 0.9596, 0.8428], ["N", 0.078, 0.0254, 0.5552], ["Al", 0.6457, 0.7356, 0.9261], ["Al", 0.9821, 0.1287, 0.9087], ["Al", 0.7461, 0.7482, 0.5467], ["O", 0.3529, 0.4965, 0.6886], ["N", 0.7298, 0.8771, 0.932], ["O", 0.6506, 0.0541, 0.7724], ["N", 0.9374, 0.2258, 0.605], ["Al", 0.3297, 0.946, 0.8129], ["N", 0.1271, 0.3539, 0.6528], ["N", 0.2917, 0.827, 0.9173], ["O", 0.3523, 0.5709, 0.8354], ["Al", 0.1188, 0.9908, 0.7613], ["Al", 0.454, 0.7567, 0.7601], ["O", 0.8882, 0.7063, 0.7802], ["Al", 0.7502, 0.5133, 0.8754], ["Al", 0.9556, 0.2019, 0.7709], ["O", 0.6618, 0.1643, 0.4588], ["O", 0.9065, 0.8422, 0.6515], ["N", 0.0013, 0.2825, 0.889], ["O", 0.2231, 0.996, 0.4658], ["Al", 0.4984, 0.2526, 0.6914], ["N", 0.4792, 0.9701, 0.466], ["O", 0.2151, 0.821, 0.8233], ["Al", 0.0672, 0.4587, 0.5236], ["N", 0.7662, 0.0043, 0.6065], ["N", 0.8667, 0.1753, 0.8203], ["N", 0.6035, 0.3592, 0.517], ["Al", 0.5314, 0.823, 0.4933], ["N", 0.8785, 0.495, 0.8361], ["N", 0.3529, 0.2105, 0.4945], ["Al", 0.8839, 0.0177, 0.835], ["Al", 0.0825, 0.4519, 0.7704], ["Al", 0.799, 0.3211, 0.6192], ["N", 0.9888, 0.5286, 0.9121], ["Al", 0.5051, 0.7579, 0.6691], ["Al", 0.1952, 0.4513, 0.6923], ["N", 0.0075, 0.5096, 0.5709], ["Al", 0.2291, 0.0433, 0.5744], ["N", 0.2138, 0.3977, 0.7436], ["Al", 0.246, 0.6669, 0.8093], ["N", 0.1259, 0.8157, 0.5146], ["Al", 0.1037, 0.982, 0.4993], ["Al", 0.3466, 0.4878, 0.5611], ["Al", 0.9351, 0.8373, 0.7611], ["Al", 0.0677, 0.8687, 0.8443], ["N", 0.6115, 0.2927, 0.808], ["N", 0.7604, 0.5786, 0.53], ["Al", 0.7241, 0.117, 0.5652], ["N", 0.329, 0.7403, 0.578], ["Al", 0.8534, 0.5527, 0.5757], ["Al", 0.1445, 0.2985, 0.9176], ["N", 0.979, 0.812, 0.9469], ["N", 0.2717, 0.4868, 0.6109], ["N", 0.7517, 0.3486, 0.8955], ["N", 0.4877, 0.4712, 0.7642], ["O", 0.6843, 0.2156, 0.6063], ["N", 0.5265, 0.7186, 0.9629], ["O", 0.3559, 0.0819, 0.941], ["Al", 0.1352, 0.781, 0.9218], ["N", 0.5598, 0.7134, 0.7215], ["Al", 0.2885, 0.8089, 0.5306], ["N", 0.6079, 0.3733, 0.699], ["Al", 0.997, 0.2495, 0.6596], ["Al", 0.9029, 0.0757, 0.6231], ["N", 0.4959, 0.553, 0.5457], ["O", 0.0139, 0.331, 0.7946], ["Al", 0.2728, 0.3118, 0.6239], ["O", 0.0982, 0.1516, 0.7531], ["N", 0.1373, 0.5359, 0.8162], ["N", 0.8652, 0.3337, 0.9681], ["O", 0.5242, 0.725, 0.8868], ["Al", 0.3469, 0.2107, 0.8565], ["Al", 0.7207, 0.2631, 0.4977], ["N", 0.3242, 0.7507, 0.6667], ["N", 0.9301, 0.815, 0.4523], ["Al", 0.0312, 0.8587, 0.5591], ["O", 0.1626, 0.6387, 0.4514], ["Al", 0.2629, 0.4267, 0.8348], ["N", 0.6448, 0.1337, 0.6875], ["N", 0.0913, 0.1695, 0.9537], ["O", 0.1484, 0.672, 0.9641], ["Al", 0.2529, 0.2319, 0.76], ["N", 0.8264, 0.0919, 0.9277], ["Al", 0.0201, 0.5727, 0.8544], ["Al", 0.607, 0.3308, 0.865], ["N", 0.8382, 0.3461, 0.4688], ["Al", 0.2984, 0.5769, 0.4794], ["Al", 0.4662, 0.3085, 0.7776], ["Al", 0.2456, 0.2969, 0.5272], ["O", 0.9795, 0.5717, 0.6473], ["O", 0.2591, 0.9787, 0.6221], ["Al", 0.718, 0.7625, 0.7069], ["Al", 0.9626, 0.9343, 0.6911], ["Al", 0.095, 0.4865, 0.6173], ["Al", 0.6386, 0.0835, 0.6362], ["Al", 0.3618, 0.9703, 0.9016], ["N", 0.3427, 0.9735, 0.541], ["N", 0.817, 0.8991, 0.7244], ["O", 0.2058, 0.2066, 0.5812], ["N", 0.7521, 0.601, 0.6884], ["Al", 0.3634, 0.5878, 0.6451], ["O", 0.7156, 0.5223, 0.7674], ["N", 0.6146, 0.1753, 0.9652], ["Al", 0.8904, 0.5058, 0.6896], ["O", 0.6539, 0.8278, 0.6612], ["Al", 0.9264, 0.3192, 0.8397], ["Al", 0.5012, 0.9654, 0.5651], ["N", 0.4789, 0.2699, 0.8917], ["N", 0.3283, 0.2912, 0.8074], ["Al", 0.4783, 0.587, 0.867], ["N", 0.2336, 0.4739, 0.518], ["Al", 0.7662, 0.8513, 0.625], ["Al", 0.5392, 0.5002, 0.4928], ["Al", 0.8588, 0.5588, 0.7825], ["Al", 0.9063, 0.3864, 0.917], ["Al", 0.4084, 0.7123, 0.9263], ["O", 0.2656, 0.0193, 0.7719], ["Al", 0.6232, 0.0356, 0.4859], ["N", 0.6975, 0.8863, 0.4806], ["N", 0.9951, 0.942, 0.7992], ["N", 0.2579, 0.3334, 0.8809], ["N", 0.5766, 0.8106, 0.5489], ["Al", 0.9175, 0.6822, 0.915], ["N", 0.0796, 0.8609, 0.7244], ["O", 0.9512, 0.4987, 0.7419], ["Al", 0.4848, 0.6943, 0.5759], ["N", 0.3811, 0.2211, 0.6514], ["N", 0.5236, 0.6389, 0.6296], ["Al", 0.4959, 0.1468, 0.9272], ["Al", 0.8038, 0.5087, 0.4814], ["Al", 0.0373, 0.7188, 0.4807], ["N", 0.9772, 0.0829, 0.6702], ["O", 0.9771, 0.5547, 0.4814], ["Al", 0.3827, 0.0683, 0.6383], ["Al", 0.3509, 0.0457, 0.4903], ["Al", 0.62, 0.5234, 0.7222], ["O", 0.3811, 0.3282, 0.5603], ["Al", 0.6104, 0.4607, 0.7992], ["N", 0.6543, 0.5752, 0.4551], ["Al", 0.7384, 0.2758, 0.7012], ["Al", 0.8591, 0.9133, 0.4926], ["N", 0.7357, 0.4624, 0.6018], ["Al", 0.642, 0.4741, 0.5568], ["Al", 0.9412, 0.2112, 0.4927], ["N", 0.3733, 0.7362, 0.4863], ["N", 0.9867, 0.983, 0.8805], ["Al", 0.7347, 0.0504, 0.7263], ["O", 0.3996, 0.5487, 0.9125], ["N", 0.9682, 0.045, 0.4747], ["N", 0.8627, 0.3473, 0.6715], ["N", 0.0717, 0.2862, 0.5186], ["Al", 0.6773, 0.9775, 0.893], ["Al", 0.0418, 0.1931, 0.565], ["N", 0.7963, 0.6992, 0.6026], ["N", 0.5766, 0.0963, 0.537], ["N", 0.3079, 0.6784, 0.7567], ["N", 0.3272, 0.0479, 0.8555], ["Al", 0.3485, 0.5158, 0.7425], ["N", 0.4722, 0.869, 0.7977], ["N", 0.2087, 0.4181, 0.9498], ["Al", 0.2073, 0.7329, 0.7121], ["Al", 0.4863, 0.2453, 0.53], ["Al", 0.7516, 0.2355, 0.9394], ["Al", 0.8861, 0.9296, 0.9235], ["Al", 0.9588, 0.7149, 0.6274], ["Al", 0.1167, 0.538, 0.9426], ["O", 0.0871, 0.788, 0.6052], ["O", 0.5294, 0.0088, 0.9029], ["N", 0.6027, 0.4984, 0.8521], ["O", 0.1448, 0.5977, 0.6977], ["O", 0.4085, 0.2271, 0.7361], ["Al", 0.6104, 0.9444, 0.8068], ["N", 0.8825, 0.8359, 0.5401], ["Al", 0.3661, 0.3916, 0.9211], ["N", 0.0382, 0.7284, 0.8744], ["Al", 0.7254, 0.1872, 0.791], ["Al", 0.2536, 0.8117, 0.6199], ["O", 0.4184, 0.3531, 0.9726]]}, "structure_after_r2scan": {"lattice_angstrom": [[11.355, 0.0, 0.0], [0.0, 11.355, 0.0], [0.0, 0.0, 33.448]], "sites_fractional": [["Ga", 0.9659, 0.9561, 0.427], ["In", 0.3226, 0.2966, 0.4375], ["Ga", 0.0279, 0.5264, 0.4238], ["In", 0.2609, 0.7919, 0.435], ["Ga", 0.4918, 0.9903, 0.4134], ["In", 0.7495, 0.2553, 0.4179], ["Ga", 0.514, 0.5265, 0.4171], ["In", 0.7317, 0.7407, 0.4351], ["P", 0.1313, 0.3695, 0.3925], ["P", 0.386, 0.1409, 0.383], ["P", 0.1141, 0.8736, 0.3842], ["P", 0.386, 0.6528, 0.3822], ["P", 0.6081, 0.376, 0.3784], ["P", 0.8881, 0.1191, 0.3828], ["P", 0.6211, 0.8645, 0.3805], ["P", 0.8827, 0.6257, 0.3844], ["Ga", 0.004, 0.25, 0.3419], ["In", 0.248, 0.0028, 0.3413], ["Ga", 0.0002, 0.7472, 0.3406], ["In", 0.2534, 0.5055, 0.3433], ["Ga", 0.5009, 0.25, 0.3368], ["In", 0.7512, 0.0013, 0.339], ["Ga", 0.5016, 0.753, 0.3367], ["In", 0.7541, 0.5014, 0.3395], ["P", 0.1144, 0.125, 0.297], ["P", 0.3856, 0.375, 0.297], ["P", 0.1144, 0.625, 0.297], ["P", 0.3856, 0.875, 0.297], ["P", 0.6144, 0.125, 0.297], ["P", 0.8856, 0.375, 0.297], ["P", 0.6144, 0.625, 0.297], ["P", 0.8856, 0.875, 0.297], ["Ga", 0.0, 0.0, 0.2546], ["In", 0.25, 0.25, 0.2546], ["Ga", 0.0, 0.5, 0.2546], ["In", 0.25, 0.75, 0.2546], ["Ga", 0.5, 0.0, 0.2546], ["In", 0.75, 0.25, 0.2546], ["Ga", 0.5, 0.5, 0.2546], ["In", 0.75, 0.75, 0.2546], ["P", 0.1144, 0.375, 0.2122], ["P", 0.3856, 0.125, 0.2122], ["P", 0.1144, 0.875, 0.2122], ["P", 0.3856, 0.625, 0.2122], ["P", 0.6144, 0.375, 0.2122], ["P", 0.8856, 0.125, 0.2122], ["P", 0.6144, 0.875, 0.2122], ["P", 0.8856, 0.625, 0.2122], ["Ga", 0.0, 0.25, 0.1697], ["In", 0.25, 0.0, 0.1697], ["Ga", 0.0, 0.75, 0.1697], ["In", 0.25, 0.5, 0.1697], ["Ga", 0.5, 0.25, 0.1697], ["In", 0.75, 0.0, 0.1697], ["Ga", 0.5, 0.75, 0.1697], ["In", 0.75, 0.5, 0.1697], ["P", 0.1144, 0.125, 0.1273], ["P", 0.3856, 0.375, 0.1273], ["P", 0.1144, 0.625, 0.1273], ["P", 0.3856, 0.875, 0.1273], ["P", 0.6144, 0.125, 0.1273], ["P", 0.8856, 0.375, 0.1273], ["P", 0.6144, 0.625, 0.1273], ["P", 0.8856, 0.875, 0.1273], ["Ga", 0.9958, 0.0022, 0.0828], ["In", 0.2488, 0.2479, 0.0858], ["Ga", 0.0016, 0.4968, 0.0843], ["In", 0.2403, 0.7596, 0.0845], ["Ga", 0.4942, 0.005, 0.0852], ["In", 0.755, 0.2464, 0.0822], ["Ga", 0.5037, 0.4964, 0.0866], ["In", 0.7548, 0.7483, 0.0831], ["P", 0.0982, 0.357, 0.0434], ["P", 0.3817, 0.1281, 0.0404], ["P", 0.1234, 0.8941, 0.0369], ["P", 0.3663, 0.606, 0.0491], ["P", 0.6244, 0.3887, 0.0406], ["P", 0.8651, 0.099, 0.039], ["P", 0.6128, 0.8825, 0.0436], ["P", 0.8904, 0.6205, 0.0377], ["Ga", 0.9724, 0.2283, 0.9968], ["In", 0.2172, 0.0633, 0.9889], ["Ga", 0.0104, 0.7554, 0.0008], ["In", 0.2762, 0.4413, 0.007], ["Ga", 0.5129, 0.2532, 0.0023], ["In", 0.6966, 0.9959, 0.9821], ["Ga", 0.4935, 0.7352, 0.019], ["In", 0.7683, 0.4867, 0.9889], ["Al", 0.6593, 0.5765, 0.6383], ["N", 0.7914, 0.1769, 0.7452], ["N", 0.3945, 0.469, 0.4564], ["N", 0.7902, 0.1554, 0.5291], ["N", 0.7479, 0.5942, 0.9264], ["N", 0.481, 0.9882, 0.6203], ["N", 0.7005, 0.9248, 0.8432], ["N", 0.0518, 0.0104, 0.5581], ["Al", 0.6342, 0.7093, 0.9351], ["Al", 0.9714, 0.1105, 0.9133], ["Al", 0.7201, 0.7322, 0.5495], ["O", 0.3218, 0.4824, 0.6913], ["N", 0.7098, 0.854, 0.9314], ["O", 0.622, 0.0428, 0.7746], ["N", 0.9098, 0.2108, 0.6077], ["Al", 0.3039, 0.9245, 0.815], ["N", 0.0966, 0.3401, 0.6567], ["N", 0.2719, 0.8125, 0.9198], ["O", 0.3322, 0.5633, 0.8387], ["Al", 0.0943, 0.9716, 0.7629], ["Al", 0.4245, 0.739, 0.7625], ["O", 0.8712, 0.6901, 0.7853], ["Al", 0.7308, 0.4927, 0.8798], ["Al", 0.9318, 0.1821, 0.7748], ["O", 0.6364, 0.1531, 0.4596], ["O", 0.8757, 0.8261, 0.6545], ["N", 0.9859, 0.2642, 0.8916], ["O", 0.1963, 0.9819, 0.4684], ["Al", 0.4717, 0.236, 0.6944], ["N", 0.4539, 0.9576, 0.4669], ["O", 0.1885, 0.8028, 0.8281], ["Al", 0.0407, 0.4456, 0.5258], ["N", 0.7367, 0.9892, 0.6089], ["N", 0.8373, 0.1573, 0.8236], ["N", 0.576, 0.3457, 0.5187], ["Al", 0.5086, 0.8112, 0.4952], ["N", 0.8558, 0.4807, 0.84], ["N", 0.3281, 0.1986, 0.4931], ["Al", 0.8533, 0.9986, 0.8379], ["Al", 0.0537, 0.4366, 0.7745], ["Al", 0.7707, 0.3057, 0.6217], ["N", 0.9727, 0.5133, 0.9151], ["Al", 0.4746, 0.7409, 0.6713], ["Al", 0.1635, 0.4407, 0.6953], ["N", 0.9795, 0.4933, 0.5732], ["Al", 0.2025, 0.0276, 0.5778], ["N", 0.1846, 0.3881, 0.7466], ["Al", 0.2209, 0.6526, 0.8124], ["N", 0.1, 0.8024, 0.517], ["Al", 0.0783, 0.9691, 0.5025], ["Al", 0.318, 0.4707, 0.5629], ["Al", 0.9082, 0.8212, 0.7638], ["Al", 0.0396, 0.853, 0.8463], ["N", 0.5876, 0.283, 0.81], ["N", 0.733, 0.5631, 0.5329], ["Al", 0.6939, 0.1029, 0.5674], ["N", 0.3015, 0.7279, 0.5799], ["Al", 0.8253, 0.5368, 0.5786], ["Al", 0.1314, 0.2855, 0.9198], ["N", 0.9582, 0.8011, 0.9496], ["N", 0.2429, 0.468, 0.6128], ["N", 0.7365, 0.3293, 0.8971], ["N", 0.4611, 0.4623, 0.7676], ["O", 0.6564, 0.2007, 0.6087], ["N", 0.5079, 0.7044, 0.9676], ["O", 0.338, 0.0688, 0.942], ["Al", 0.1141, 0.7688, 0.9238], ["N", 0.5296, 0.6975, 0.7236], ["Al", 0.2626, 0.7968, 0.5324], ["N", 0.581, 0.3555, 0.7043], ["Al", 0.9665, 0.2342, 0.6624], ["Al", 0.8739, 0.0602, 0.6253], ["N", 0.4672, 0.5372, 0.548], ["O", 0.9867, 0.3136, 0.7981], ["Al", 0.2407, 0.2932, 0.6287], ["O", 0.08, 0.1356, 0.7582], ["N", 0.1149, 0.5201, 0.8199], ["N", 0.8498, 0.3221, 0.9702], ["O", 0.5222, 0.7232, 0.8905], ["Al", 0.3272, 0.196, 0.8576], ["Al", 0.6939, 0.2505, 0.4995], ["N", 0.2961, 0.7335, 0.6689], ["N", 0.9077, 0.8065, 0.4541], ["Al", 0.0042, 0.8429, 0.5614], ["O", 0.1398, 0.6296, 0.4526], ["Al", 0.2434, 0.4149, 0.8374], ["N", 0.6172, 0.1176, 0.6903], ["N", 0.0833, 0.1592, 0.9561], ["O", 0.1291, 0.6608, 0.9663], ["Al", 0.226, 0.2307, 0.7619], ["N", 0.8277, 0.0764, 0.9391], ["Al", 0.9975, 0.5582, 0.8575], ["Al", 0.5879, 0.3135, 0.867], ["N", 0.8152, 0.3335, 0.4727], ["Al", 0.2758, 0.5667, 0.4804], ["Al", 0.4429, 0.2976, 0.7793], ["Al", 0.2208, 0.2893, 0.5239], ["O", 0.9472, 0.5552, 0.6493], ["O", 0.2327, 0.9603, 0.625], ["Al", 0.6868, 0.7466, 0.7091], ["Al", 0.9314, 0.9181, 0.6937], ["Al", 0.0648, 0.4702, 0.6199], ["Al", 0.6104, 0.0694, 0.6386], ["Al", 0.3348, 0.9566, 0.9027], ["N", 0.3154, 0.9619, 0.5427], ["N", 0.786, 0.8814, 0.7281], ["O", 0.1775, 0.1857, 0.5895], ["N", 0.7223, 0.5853, 0.6912], ["Al", 0.3343, 0.5702, 0.6473], ["O", 0.6883, 0.5147, 0.7711], ["N", 0.5989, 0.1575, 0.9645], ["Al", 0.8604, 0.4895, 0.6924], ["O", 0.6235, 0.8113, 0.6635], ["Al", 0.9002, 0.2996, 0.8436], ["Al", 0.4726, 0.9522, 0.5672], ["N", 0.4615, 0.2487, 0.8926], ["N", 0.3048, 0.2803, 0.8094], ["Al", 0.4617, 0.5828, 0.8688], ["N", 0.2069, 0.4625, 0.5181], ["Al", 0.736, 0.8363, 0.6277], ["Al", 0.5153, 0.4888, 0.4947], ["Al", 0.8327, 0.545, 0.7862], ["Al", 0.8938, 0.3693, 0.9194], ["Al", 0.3913, 0.7037, 0.9305], ["O", 0.2431, 0.9744, 0.7707], ["Al", 0.5986, 0.025, 0.4878], ["N", 0.6718, 0.8765, 0.4822], ["N", 0.9683, 0.9278, 0.8013], ["N", 0.2444, 0.3221, 0.8833], ["N", 0.5501, 0.7961, 0.5509], ["Al", 0.8997, 0.6668, 0.9196], ["N", 0.0474, 0.8451, 0.7265], ["O", 0.9227, 0.4822, 0.7454], ["Al", 0.4562, 0.6797, 0.578], ["N", 0.3542, 0.2057, 0.655], ["N", 0.4941, 0.6222, 0.6317], ["Al", 0.4817, 0.1224, 0.9264], ["Al", 0.7807, 0.4976, 0.4841], ["Al", 0.0124, 0.7078, 0.4823], ["N", 0.9444, 0.0675, 0.6731], ["O", 0.9524, 0.5447, 0.4831], ["Al", 0.3539, 0.053, 0.6416], ["Al", 0.3249, 0.0333, 0.4914], ["Al", 0.5917, 0.5079, 0.7255], ["O", 0.3484, 0.3118, 0.5591], ["Al", 0.5847, 0.4504, 0.8026], ["N", 0.6353, 0.5649, 0.4576], ["Al", 0.7114, 0.2594, 0.7042], ["Al", 0.8334, 0.9013, 0.4951], ["N", 0.7066, 0.4471, 0.6046], ["Al", 0.6138, 0.4591, 0.5592], ["Al", 0.9153, 0.1959, 0.4969], ["N", 0.3494, 0.7255, 0.4881], ["N", 0.962, 0.9686, 0.8822], ["Al", 0.7085, 0.0351, 0.7286], ["O", 0.3881, 0.5446, 0.9147], ["N", 0.9435, 0.0331, 0.4778], ["N", 0.8331, 0.3316, 0.6741], ["N", 0.0491, 0.2711, 0.5225], ["Al", 0.6171, 0.8906, 0.8875], ["Al", 0.023, 0.1789, 0.57], ["N", 0.7673, 0.6842, 0.6052], ["N", 0.5471, 0.0834, 0.5384], ["N", 0.2775, 0.6636, 0.7592], ["N", 0.3007, 0.0335, 0.8562], ["Al", 0.3212, 0.5033, 0.745], ["N", 0.4488, 0.8455, 0.8018], ["N", 0.1968, 0.4081, 0.9515], ["Al", 0.1776, 0.7189, 0.7143], ["Al", 0.458, 0.2316, 0.5305], ["Al", 0.741, 0.217, 0.9418], ["Al", 0.8617, 0.9171, 0.9244], ["Al", 0.9293, 0.6998, 0.6302], ["Al", 0.1005, 0.525, 0.9458], ["O", 0.0579, 0.7711, 0.6077], ["O", 0.4993, 0.9769, 0.9039], ["N", 0.5831, 0.4858, 0.8563], ["O", 0.1129, 0.5862, 0.6992], ["O", 0.3793, 0.2157, 0.739], ["Al", 0.5868, 0.9245, 0.8054], ["N", 0.8558, 0.8204, 0.542], ["Al", 0.3514, 0.3821, 0.9228], ["N", 0.0121, 0.714, 0.8776], ["Al", 0.6993, 0.1747, 0.7928], ["Al", 0.2258, 0.7951, 0.6225], ["O", 0.4101, 0.3501, 0.9734]]}, "definitions": "The barrier for holes is the channel's valence edge less the insulator's, and that for electrons is the insulator's conduction edge less the channel's. By our own rule, the glass's valence edge passes over one filled level for every 20 anions, which in oxides usually puts it 0.2 to 0.7 eV under the highest, and with nitrogen can put it further. Its conduction edge passes over up to as many empty levels that are spread over fewer than ten atoms.", "run_times": ["r²SCAN and HSE06 on the channel's crystal in our DFT code (8 atoms): 85 s on 16 vCPUs (Intel Xeon).", "melt, quench and vibrations of the glass with PET-MAD, 6 runs (135 atoms): 2,981 to 3,969 s each on 4 vCPUs (AMD EPYC).", "r²SCAN relaxation of the glass in our DFT code, 6 runs (135 atoms): 101 to 313 s each on 16 vCPUs (AMD EPYC, Intel Xeon).", "levels of the glass in our DFT code, once with HSE06 and twice with dielectric-dependent PBE0, 6 runs (135 atoms): 125 to 267 s each on 16 vCPUs (AMD EPYC).", "melt and quench of the insulator on the channel with PET-MAD, 10 runs (274 atoms): 1,048 to 1,700 s each on 16 vCPUs (AMD EPYC, Intel Xeon).", "r²SCAN relaxation of the stack in our DFT code, 10 runs (274 atoms): 141 to 676 s each on 16 vCPUs (AMD EPYC, Intel Xeon)."]}